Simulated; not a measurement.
{"formula": "Ag2CuAsO4", "space_group": "P1", "property": "phonon spectrum", "method": {"name": "harmonic phonons by finite displacements in r²SCAN", "program": "The DFT code for the forces and phonopy 4.13 for the dynamical matrices, with our own scripts for the force constants, their interpolation and the sums", "known_error": "In our tests of r²SCAN on insulators without moments, the highest optical frequency at Γ, without any longitudinal shift, was typically 1.3% from the measured one (91 crystals) and the entropy at 298 K 1.2% (62), with nine in ten within about 6 and 4%, but one soft polar mode was 30% too low. Those tests had phonopy's usual interpolation, and not this one, which hasn't been tested against measurement. It's least sure for the softest sound waves, which it can make too stiff or too soft, and so for the displacements, above all in layers, chains or molecules."}, "notes": ["The force constants are from frozen waves at 8 distinct wavevectors, on a superlattice that is at least 9 Å across.", "The LO–TO splitting is from Born charges and ε∞ found by perturbation theory with r²SCAN.", "The optical frequencies at Γ are without the shift of the longitudinal modes.", "On a superlattice under 10 Å across the displacements may be off by 5% or more, since it has few of the long waves on which they rest.", "The sums over the modes are given whether or not the crystal survives to each temperature, and leave out anharmonicity and thermal expansion.", "An instability between the calculated wavevectors could be missed, as could a weak one to a uniform strain.", "The Debye temperature is that of a Debye spectrum with the same mean frequency, and can lie far from the usual one, which rests on the sound waves.", "Wavevectors q are in the reciprocal axes of the conventional cell.", "The remaining notes are on the crystal's structure and ground state.", "r²SCAN binds monovalent Cu in oxides too weakly against divalent Cu and the metal, by about 0.1 eV for each Cu atom in our test against measurement. So it makes Cu₂O unstable against CuO and Cu, though the real one is stable.", "r²SCAN puts Cu's and Ag's filled d levels too high, so such a compound's gap is typically 0.8 to 1.5 eV too narrow, and can close."], "structure": {"cell": {"a": 4.998, "b": 5.058, "c": 5.294, "alpha": 63.7, "beta": 64.95, "gamma": 85.22}, "sites": [["Ag", "1a", 0, 0, 0], ["Ag", "1a", 0.1661, 0.7502, 0.5344], ["Cu", "1a", 0.3814, 0.6061, 0.9755], ["As", "1a", 0.7407, 0.3126, 0.4837], ["O", "1a", 0.0924, 0.2628, 0.2618], ["O", "1a", 0.5272, 0.9908, 0.6308], ["O", "1a", 0.6147, 0.5976, 0.2576], ["O", "1a", 0.753, 0.3794, 0.7667]], "relaxed_in": "r²SCAN", "starting_structure": "a calculated one from the Alexandria database"}, "values": {"has_imaginary_modes": false, "highest_frequency_cm-1": 855, "optical_frequencies_at_gamma_cm-1": [64, 68, 78, 81, 106, 120, 137, 150, 176, 212, 231, 292, 329, 339, 366, 390, 472, 729, 756, 766, 824], "highest_longitudinal_frequency_at_gamma_cm-1": 855, "frequencies_at_zone_boundary_cm-1": {"q = (0, 1/2, 1/2)": [25, 45, 60, 67, 80, 85, 103, 113, 130, 138, 153, 167, 204, 216, 285, 328, 346, 375, 397, 478, 733, 770, 772, 830], "q = (1/2, 0, 0)": [32, 45, 50, 70, 81, 85, 111, 127, 130, 148, 156, 181, 215, 221, 271, 318, 345, 374, 396, 479, 747, 758, 774, 829], "q = (1/2, 0, 1/2)": [34, 53, 58, 70, 78, 83, 87, 116, 123, 146, 153, 167, 197, 204, 283, 321, 352, 378, 405, 472, 733, 759, 788, 826], "q = (1/2, 1/2, 0)": [39, 45, 60, 62, 68, 77, 90, 114, 140, 148, 162, 172, 194, 216, 281, 314, 344, 373, 404, 479, 736, 757, 778, 835], "q = (0, 0, 1/2)": [39, 51, 58, 61, 71, 82, 100, 122, 139, 156, 164, 183, 205, 228, 257, 330, 356, 378, 387, 483, 736, 761, 787, 832], "q = (0, 1/2, 0)": [39, 53, 56, 69, 81, 91, 108, 114, 126, 150, 164, 178, 215, 225, 249, 330, 344, 372, 388, 503, 729, 758, 779, 847], "q = (1/2, 1/2, 1/2)": [43, 46, 56, 62, 70, 78, 117, 122, 135, 152, 173, 186, 198, 217, 270, 318, 340, 370, 393, 485, 736, 764, 775, 832]}, "dispersion_cm-1": {"(ζ, 0, 0)": {"ζ = 0": [0, 0, 0, 64, 69, 80, 81, 110, 120, 137, 155, 181, 212, 232, 296, 331, 348, 376, 405, 473, 748, 758, 768, 832], "ζ = 1/8*": [16, 21, 40, 61, 72, 76, 89, 103, 129, 136, 153, 182, 211, 232, 293, 329, 348, 376, 403, 474, 748, 758, 769, 832], "ζ = 1/4*": [27, 36, 55, 62, 77, 85, 99, 105, 131, 143, 149, 183, 208, 229, 286, 325, 347, 375, 400, 476, 747, 758, 772, 831], "ζ = 3/8*": [32, 44, 50, 69, 79, 85, 107, 125, 130, 144, 152, 184, 210, 226, 276, 320, 346, 374, 397, 478, 747, 758, 773, 829], "ζ = 1/2": [32, 45, 50, 70, 81, 85, 111, 127, 130, 148, 156, 181, 215, 221, 271, 318, 345, 374, 396, 479, 747, 758, 774, 829]}, "(0, ζ, 0)": {"ζ = 0": [0, 0, 0, 64, 68, 78, 82, 106, 128, 141, 151, 176, 212, 232, 292, 331, 344, 374, 392, 499, 730, 756, 778, 850], "ζ = 1/8*": [17, 22, 37, 63, 70, 79, 83, 107, 136, 140, 148, 176, 213, 229, 288, 330, 345, 373, 392, 499, 730, 756, 778, 850], "ζ = 1/4*": [30, 39, 57, 66, 72, 78, 99, 110, 135, 143, 153, 175, 214, 223, 277, 329, 344, 372, 391, 501, 729, 757, 779, 848], "ζ = 3/8*": [38, 49, 57, 70, 77, 86, 108, 113, 130, 146, 162, 176, 215, 222, 260, 329, 344, 372, 389, 502, 729, 758, 779, 847], "ζ = 1/2": [39, 53, 56, 69, 81, 91, 108, 114, 126, 150, 164, 178, 215, 225, 249, 330, 344, 372, 388, 503, 729, 758, 779, 847]}, "(0, 0, ζ)": {"ζ = 0": [0, 0, 0, 64, 70, 80, 91, 107, 120, 138, 152, 178, 212, 232, 292, 329, 364, 367, 391, 477, 737, 760, 781, 833], "ζ = 1/8*": [17, 22, 34, 65, 69, 78, 88, 107, 129, 136, 155, 179, 213, 229, 288, 329, 363, 369, 390, 478, 737, 760, 782, 833], "ζ = 1/4*": [31, 40, 52, 64, 71, 75, 95, 109, 132, 145, 159, 181, 214, 222, 278, 330, 359, 373, 389, 480, 737, 760, 784, 833], "ζ = 3/8*": [38, 49, 57, 62, 71, 78, 102, 118, 133, 155, 161, 183, 208, 224, 265, 330, 357, 376, 388, 482, 736, 761, 786, 832], "ζ = 1/2": [39, 51, 58, 61, 71, 82, 100, 122, 139, 156, 164, 183, 205, 228, 257, 330, 356, 378, 387, 483, 736, 761, 787, 832]}}, "density_of_states": {"bin_width_cm-1": 50, "percent_of_modes": [7, 20, 14, 10, 8, 4, 7, 9, 1, 4, 0, 0, 0, 0, 4, 8, 4, 0]}, "mean_frequency_cm-1": 288, "mean_frequency_by_element_cm-1": {"Ag": 80, "Cu": 159, "As": 307, "O": 420}, "debye_temperature_of_the_mean_frequency_K": 553, "widest_gap_cm-1": 226, "branch_groups": [{"branches": 12, "range_cm-1": [0, 186], "kinetic_energy_percent": {"Ag": 48, "Cu": 20, "O": 19, "As": 12}}, {"branches": 2, "range_cm-1": [194, 233], "kinetic_energy_percent": {"O": 73, "As": 13}}, {"branches": 1, "range_cm-1": [249, 297], "kinetic_energy_percent": {"O": 62, "Cu": 21, "As": 16}}, {"branches": 4, "range_cm-1": [314, 408], "kinetic_energy_percent": {"O": 85, "As": 12}}, {"branches": 1, "range_cm-1": [472, 503], "kinetic_energy_percent": {"O": 84, "Cu": 10}}, {"branches": 3, "range_cm-1": [729, 790], "kinetic_energy_percent": {"O": 85, "As": 15}}, {"branches": 1, "range_cm-1": [824, 855], "kinetic_energy_percent": {"O": 88, "As": 11}}], "zero_point_energy_meV_per_atom": 53.6, "vibrational_free_energy_meV_per_atom": {"50 K": 53, "100 K": 49, "200 K": 31, "298 K": 5, "600 K": -113, "1000 K": -326}, "vibrational_entropy_J_per_K_mol_atoms": {"50 K": 4.6, "100 K": 11.3, "200 K": 21.7, "298 K": 29.4, "600 K": 44.8, "1000 K": 57.0}, "isochoric_heat_capacity_J_per_K_mol_atoms": {"50 K": 7.1, "100 K": 12.4, "200 K": 17.7, "298 K": 20.4, "600 K": 23.4, "1000 K": 24.3}, "isochoric_specific_heat_at_298_K_J_per_g_K": 0.39, "mean_on_site_force_constant_N_per_m": {"Ag": 54, "Cu": 132, "As": 692, "O": 224}, "rms_displacement_along_one_axis_at_298_K_Å": {"Ag": 0.139, "Cu": 0.111, "As": 0.093, "O": 0.126}, "rms_displacement_along_one_axis_at_0_K_Å": {"Ag": 0.049, "Cu": 0.048, "As": 0.038, "O": 0.065}, "rms_displacement_by_axis_at_298_K_Å": {"Ag": {"a": 0.13, "b": 0.127, "c": 0.145}, "Cu": {"a": 0.11, "b": 0.111, "c": 0.12}, "As": {"a": 0.095, "b": 0.089, "c": 0.097}, "O": {"a": 0.129, "b": 0.121, "c": 0.129}}}, "ground_state": {"method": "r²SCAN", "program": "dft", "energy_above_hull_meV_per_atom": 71, "magnetic_order": "none"}, "notes_on_the_results": {"notes": ["For the interpolation, each force constant, apart from the dipoles' part, which is summed by Ewald's method, is shared among its pair's periodic images, with weights that fall as the seventh power of their distance, and the shares are then adjusted to meet Born and Huang's conditions of rotational invariance and zero stress. That leaves the modes at the superlattice's own wavevectors as they were calculated.", "The zone's boundary is listed only where a wave doubles the cell. The softest mode there has 50% of its kinetic energy on Ag, 19% on Cu, 19% on O and 13% on As. O moves furthest.", "The dispersion's lines are in the reciprocal axes of the conventional cell, and run from Γ up to the wave that doubles the primitive cell. A point with * is interpolated, which is least sure for the lowest branches, and can make a real mode imaginary, or an imaginary one real. At ζ = 0 the longitudinal modes have their shift for that direction. On a superlattice under 10 Å across, a low mode with * can be off by half or more, as one was in our test of HfVGe."]}, "run_times": {"this_property": ["r²SCAN single point, 226 runs: from 9 s (8 atoms, 512 k-points) to 33 s (16 atoms, 256 k-points) on 16 vCPUs (AMD EPYC), summing to 83 min.", "r²SCAN DFPT permittivity and Born charges with their ground state (8 atoms, 216 k-points, further k-points of its own for the field's response): 5.1 min on 4 vCPUs (Intel Xeon 6975P-C).", "phonopy, phonon spectrum and thermal properties from given force constants (8 atoms): 5 s on 4 vCPUs (AMD EPYC).", "phonopy, phonon spectrum and thermal properties from given force constants (8 atoms): 32 s on 1 vCPU (Intel Xeon).", "phonopy, phonon density of states from given force constants (8 atoms): 14 s on 1 vCPU (Intel Xeon).", "phonopy, phonon dispersion from given force constants (8 atoms): 1 s on 1 vCPU (Intel Xeon).", "Together these used 22 vCPU-hours."]}}